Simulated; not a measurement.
{"formula": "NiCu3Al2", "space_group": "Cmmm", "property": "optical response and colour of a metal", "method": {"name": "r²SCAN", "program": "dft", "known_error": "In our tests on 21 metals, its reflectance near 633 nm missed the measured one by 4 percentage points in the median, but by 19 to 28 in copper, TiN and AuAl₂, and in an earlier test by 38 in VN."}, "notes": ["The spectrum is that of independent particles, without local fields or spin–orbit coupling. The free electrons' damping isn't calculated, but taken as 0.1 eV. The transitions between bands are smeared by 0.1 eV, and their lifetimes, which would smooth peaks and dips, are left out.", "A reflectance is a flat surface's at normal incidence, and the colour is that of its mirror reflection in daylight. They and ε are means over polarisations. The film is free-standing and has that mean ε, and the sunlight is AM1.5G. The sphere is far smaller than the wavelength, and a value for a range is a mean over photon energy. The dip is the lowest clear local minimum from 390 to 750 nm, and its place is only rough.", "r²SCAN puts the filled d bands of Cu too high, so any transitions from them begin too low, in a true metal by some tenths of an eV.", "The lowest plasmon is taken as the first energy at which ε₁ rises through zero with an ε₂ under 2, or under 5 if that zero is sharp. The strongest peak of energy loss can lie far higher. Over 8 eV ε₁ often grazes zero, so the plasmon can be many eV wide, and another zero could have counted. Its energy hasn't been tested against measurement."], "values": {"unscreened_plasma_energy_of_free_electrons_eV": 7.3, "least_unscreened_plasma_energy_over_polarisations_eV": 6.99, "polarisation_of_plasmon_and_onset": "none, as they are those of the mean ε", "lowest_plasmon_eV": 17.14, "interband_onset_eV": null, "reflectance_percent": {"450 nm": 56, "550 nm": 53, "633 nm": 46, "650 nm": 48}, "permittivity_at_633_nm": {"ε1": -0.47, "ε2": 11}, "dip_in_reflectance": {"wavelength_nm": 630, "reflectance_percent": 46}, "interband_ε2": {"0.5 eV": 45, "0.75 eV": 23, "1 eV": 9.6, "1.25 eV": 7.2, "1.5 eV": 7.0, "2 eV": 12, "3 eV": 11, "5 eV": 8.6}, "plasmonic_quality_−ε1/ε2_at_633_nm": 0.04, "colour_CIELAB": {"L*": 77, "a*": -4, "b*": -4, "C*": 6}, "sunlight_absorbed_by_an_opaque_piece_percent": 30, "daylight_through_a_10_nm_film_percent": 27, "width_of_hyperbolic_range_eV": 0.0, "absorption_of_a_small_sphere_in_water_um2_per_um3": {"400 to 700 nm": 19, "700 to 1350 nm": 5.7}, "mean_interband_ε2_from_800_to_2500_nm": 15}, "structure": {"cell": {"a": 3.828, "b": 11.252, "c": 3.368}, "sites": [["Ni", "2a", 0, 0, 0], ["Cu", "2c", 0.5, 0, 0.5], ["Cu", "4i", 0, 0.3324, 0], ["Al", "4j", 0, 0.1561, 0.5]], "relaxed_in": "r²SCAN", "starting_structure": "a calculated one from the Alexandria database"}, "ground_state": {"method": "r²SCAN", "program": "dft", "energy_above_hull_meV_per_atom": 88, "magnetic_order": "none"}, "notes_on_the_results": {"notes": ["The free electrons' plasma energy is 7.30 eV (7.0 along a, 7.3 along b and 7.6 along c). The mean ε₁ first rises through zero at 1.98 eV, but with an ε₂ of 12 that is too damped to count as a plasmon. The lowest zero that is sharp, or has little loss, is the plasmon at 17.14 eV.", "Up to 8 eV, the mean ε₂ of the transitions between bands has local peaks of 17 at 2.4 eV and 9.5 at 4.1 eV. It is already over 1 at 0.3 eV, the lowest energy that is looked at, so no onset is given. A clear window, in which it stays under 1 just above the plasmon, is looked for only where the plasmon lies under 5 eV.", "At 633 nm, by axis, ε is 4.3 + 12i along a, −0.90 + 10i along b and −4.8 + 11i along c. Depending on the polarisation, it reflects 40% along a, 44% along b and 55% along c, a contrast of 15 points.", "Between 0.5 and 5 eV, a small sphere of it in water absorbs with its most prominent peak at 3.56 eV, where its cross-section for each volume is 46 μm² per μm³ and ε is −3.5 + 7.1i for the polarisation that absorbs most. By 5 eV that cross-section has risen further, to 62. The sphere's plasmon needs ε₁ near −3.5 and a small ε₂.", "From 1.79 eV to 2.27 eV, ε₁ is negative for one polarisation and positive for another, and that is the widest of several such stretches. But to count as hyperbolic it has to be larger in size than ε₂ in both, and no such range is 0.05 eV wide. Within that stretch it comes nearest at 1.96 eV, where ε is 4.3 + 12i along a, −0.86 + 10i along b and −4.7 + 11i along c."]}, "run_times": {"this_property": ["r²SCAN single point with independent-particle optics (6 atoms, 864 k-points, 432-point k-mesh for the optics, 71 bands, k·p interpolation between the k-points): 1.9 min on 4 vCPUs (Intel Xeon)."]}}